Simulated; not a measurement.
{"molecule": "Ru(allyl)Br(CO)2", "what": "The cross section and rate for the ionisation of (allyl)bromodicarbonylruthenium by electrons, with its polarisability, in the gas", "formula": "C5H5BrO2Ru", "ligands": {"allyl": "allyl", "CO": "carbonyl"}, "about": "Each species is calculated as one molecule in vacuum, in its lowest form found. Molecules are chosen to fill series, and some have never been made.", "series": ["The ions of Ru(allyl)(CO)2X, in the gas", "The ions of Ru(allyl)Br(CO)ₙ, in the gas"], "method": {"structure": "The lowest form found of the neutral, a singlet, from starts that the learned potential OrbMol-v2 proposed. It was relaxed in ωB97X-D3(BJ), in PySCF.", "cross_section": "The binary-encounter-Bethe (BEB) model of Kim and Rudd (Phys. Rev. A 50, 3954), a formula with no fitted constant, on the binding and kinetic energies of Hartree–Fock orbitals from PySCF 2.15.1. Those are in def2-TZVP. The level with the largest share (85%) of the orbital that ωB97X-D3(BJ)'s ion lacks is moved to ωB97M-V's vertical ionisation energy, as is any that lies above that, and the others keep Hartree–Fock's energies, which are often too deep. The rates depend strongly on those levels, so they're rougher than the peak. It's the total over all the ions that a collision gives, but leaves out excitation followed by autoionisation. Orbitals of like energies are listed together. Atoms beyond Ne have that basis uncontracted, and SBKJC core potentials, after Huo and Kim (Chem. Phys. Lett. 319, 576). Ionisation from those cores is left out.", "on_G₀W₀'s_levels": "The same sum, on ωB97X-D3(BJ)'s orbitals in that basis, with their binding energies from PySCF's G₀W₀ (density-fitted, by analytic continuation), and with no level moved. Each estimates a band of the photoelectron spectrum, without spin–orbit coupling, though beyond about 20 eV a real band often breaks up into satellites. Levels that DFT puts deeper than 40 eV only keep DFT's energies, and are marked so. A level's make-up is Löwdin's, in the free atoms' orbitals.", "dipole_and_polarisability": "ωB97M-V without its VV10 term, in PySCF, with all electrons in x2c-TZVPPall and diffuse functions. The polarisability is the electronic part alone, from the dipole in small static fields."}, "checks_against_measurements": ["On 1 measured peak cross section of a transition metal's compound, BEB on Hartree–Fock's levels is off by 0.30 Å² (2.0%), but that is too few to judge. BEB on G₀W₀'s levels is off by 9.7%.", "The rates, and the cross sections away from the peak, aren't checked.", "On 23 measured first photoelectron bands of transition metals' compounds (mostly closed shells), G₀W₀ is off by a mean of 0.25 eV (2.6%) and at most 0.7 eV, which passes the limit of 5% that was set beforehand. Their deeper levels aren't checked.", "On 16 measured polarisabilities (of hydrides, halides, three metallocenes and OsO4), ωB97M-V is off by a mean of 0.31 Å³ (3.6%), which passes the limit of 6% that was set beforehand, as do its trends. It had no case like this one, so this counts as unchecked."], "vertical_ionisation_energy_eV": {"ωB97M-V": 8.4, "PBE0-D3(BJ)": 8.3, "r²SCAN-D4": 8.25, "B2GP-PLYP-D3(BJ)": 8.32}, "Hartree–Fock_orbitals_[binding_eV,kinetic_eV,electrons]": [[9.2, 30.2, 2, "moved to the ionisation energy"], [9.6, 26.6, 2], [9.9, 27.4, 2], [11.5, 30.7, 2], [12.2, 53.9, 2], [12.6, 57.5, 2], [12.9, 56.6, 2], [13.2, 34.2, 2], [15.5, 32.0, 4], [17.0, 33.1, 2], [17.9, 52.3, 4], [18.2, 51.0, 4], [18.5, 51.4, 2], [18.9, 51.2, 2], [19.1, 33.4, 2], [21.8, 33.8, 2], [22.6, 67.6, 4], [25.9, 38.1, 2], [26.1, 13.7, 2], [30.5, 39.6, 2], [41.6, 77.5, 4], [61.6, 59.6, 6], [89.0, 37.2, 2], [308.3, 436.0, 10], [562.7, 794.4, 4]], "BEB_cross_section_Å²": {"10 eV": 0.401, "12 eV": 1.48, "15 eV": 3.66, "20 eV": 7.5, "30 eV": 13.8, "50 eV": 19.3, "70 eV": 20.6, "100 eV": 20.3, "200 eV": 16.5, "500 eV": 9.87, "1000 eV": 6.04}, "its_peak": {"eV": 78, "Å²": 20.7}, "BEB_rate_coefficient_for_Maxwellian_electrons_m³_per_s": {"kT = 2 eV": {"value": 7.6e-16, "with_the_methods'_highest_and_lowest_ionisation_energies": [7.6e-16, 7.9e-16]}, "kT = 3 eV": {"value": 5.1e-15, "with_the_methods'_highest_and_lowest_ionisation_energies": [5.1e-15, 5.3e-15]}, "kT = 5 eV": {"value": 2.9e-14, "with_the_methods'_highest_and_lowest_ionisation_energies": [2.9e-14, 3e-14]}, "kT = 10 eV": {"value": 1.4e-13, "with_the_methods'_highest_and_lowest_ionisation_energies": [1.4e-13, 1.4e-13]}}, "on_G₀W₀'s_levels": {"G₀W₀_levels_[binding_eV,kinetic_eV,electrons,make-up]": [[8.4, 34.5, 2, "68% Br 4p, 21% Ru 4d"], [8.9, 32.5, 2, "70% Br 4p"], [9.5, 29.5, 2, "47% Br 4p, 37% C 2p"], [10.3, 52.7, 2, "60% Ru 4d"], [10.7, 52.5, 2, "61% Ru 4d"], [10.8, 45.2, 2, "46% Ru 4d, 25% C 2p"], [11.0, 42.4, 2, "43% Ru 4d, 31% Br 4p"], [12.3, 33.5, 2, "64% C 2p"], [14.2, 33.0, 4, "61% C 2p, 29% H 1s"], [15.5, 35.2, 2, "64% C 2p, 20% H 1s"], [16.1, 52.8, 8, "54% O 2p, 30% C 2p"], [16.3, 54.9, 2, "32% O 2p, 25% C 2p"], [16.6, 51.4, 2, "50% O 2p, 34% C 2p"], [17.3, 31.8, 2, "56% C 2p, 23% H 1s"], [19.3, 64.3, 4, "38% O 2p, 26% C 2s"], [19.6, 37.5, 2, "33% C 2p, 27% H 1s"], [22.3, 14.0, 2, "92% Br 4s"], [22.6, 39.2, 2, "48% C 2s, 24% C 2p"], [26.1, 40.4, 2, "65% C 2s"], [35.0, 78.7, 4, "57% O 2s"], [54.5, 60.0, 6, "97% Ru 4p", "DFT's"], [77.9, 37.4, 2, "94% Ru 4s", "DFT's"], [282.0, 435.4, 10, "99% C 1s", "DFT's"], [525.6, 793.7, 4, "100% O 1s", "DFT's"]], "BEB_cross_section_Å²": {"10 eV": 0.583, "12 eV": 2.1, "15 eV": 4.79, "20 eV": 9.67, "30 eV": 17.0, "50 eV": 22.9, "70 eV": 24.2, "100 eV": 23.6, "200 eV": 18.9, "500 eV": 11.3, "1000 eV": 6.85}, "its_peak": {"eV": 74, "Å²": 24.2}, "BEB_rate_coefficient_for_Maxwellian_electrons_m³_per_s": {"kT = 2 eV": 1e-15, "kT = 3 eV": 6.8e-15, "kT = 5 eV": 3.8e-14, "kT = 10 eV": 1.8e-13}, "agreement": "Its first level, at 8.41 eV, is within 1% of ωB97M-V's vertical ionisation energy without its spin–orbit shift. Its peak is 17% above that on Hartree–Fock's levels, and its rate at kT = 3 eV is 32% above theirs."}, "in_ωB97M-V": {"dipole_moment_D": 4.97, "mean_polarisability_Å³": 18.5}, "atoms_in_ωB97X-D3(BJ)_Å": "Ru 0.000 0.000 0.000; C -0.651 -0.138 -2.096; C 0.668 -0.616 -1.989; C 0.982 -1.621 -1.029; H -0.873 0.752 -2.687; H -1.494 -0.826 -1.949; H 1.483 -0.025 -2.422; H 2.029 -1.889 -0.863; H 0.272 -2.447 -0.880; Br -2.004 1.280 0.631; C 0.440 -0.408 1.826; O 0.707 -0.676 2.898; C 1.298 1.251 0.001; O 2.095 2.076 -0.015", "run_times": ["ωB97X-D3(BJ) relaxations of a neutral species, with its vibrations, and its single points in four functionals and with spin–orbit coupling, and its ions at that structure, its Hartree–Fock orbitals and its dipole in small fields, in PySCF (14 atoms): 2,196 s on 8 vCPUs (Intel Xeon).", "ωB97X-D3(BJ) single points of a neutral and its cation, with the neutral's Hartree–Fock orbitals and G0W0 levels, in PySCF (14 atoms): 280 s on 8 vCPUs (AMD EPYC)."]}